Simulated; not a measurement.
{"formula": "Na4LiCoF8", "space_group": "Cmmm", "property": "relaxed structure and formation energy", "method": {"name": "r²SCAN+U (U = 2.3 eV on Co)", "program": "dft", "known_error": "On oxides and halides with a U in our tests, it missed measured formation enthalpies by 0.03 eV per atom and volumes by 1% on average. Its competing phases and elements may have used any of our builds. Put on one zero, their energies agreed within 0.13 meV per atom in nine of ten, but about one magnetic run in fifty ended in another state."}, "notes": ["A learned potential took the relaxation's first steps, and DFT finished it. No distortion of lower symmetry was looked for, except any that an order of spins or orbitals brings, so the crystal may be unstable against one.", "The hull is built from a list of measured and predicted phases of these elements, in the same method. Most of those were relaxed by a learned potential and then loosely by DFT, which in a few left the potential's cell as it was.", "The energies of the metals with a U, and of O₂, F₂ and Cl₂, each have a shift that is fitted to measured formation enthalpies.", "In our tests on fluorides of Cr and Co, the method favoured the metal's higher valence by about 0.2 eV per metal atom, which bears on the energy above the hull.", "A label such as F1 counts that element's sites, in the structure's order.", "The formation energy is relative to bcc Na, bcc Li, Co's fitted energy and F₂'s fitted energy.", "Our list of phases has no other structure of this formula, so none was compared.", "Its gap is called direct or indirect in the zone of the magnetic cell, which is twice as large as the crystal's primitive cell and folds its bands.", "In our tests on five chlorides and bromides, the gap in r²SCAN with a U was up to 1.5 eV too narrow. We have tested no fluoride, whose gap may be several eV too narrow.", "r²SCAN+U can choose the wrong magnetic order, or give one to a crystal that really has none."], "caution": "Some of these results are doubtful; see the notes after them.", "values": {"formation_energy_eV_per_atom": -2.775, "energy_above_hull_meV_per_atom": 36, "band_gap_eV": 2.65, "gap_is_direct": true, "least_direct_gap_eV": 2.65, "density_g_per_cm3": 2.77, "volume_Å3_per_atom": 13.27, "magnetic_order": "antiferromagnetic", "kind_of_order_is_decided_in_this_method": false, "net_moment_μB_per_formula_unit": 0.0, "dimensions_of_bonding": 3, "is_polar": false, "nearest_neighbours_Å": {"Co–F": 1.91, "Li–F": 1.92, "Na–F": 2.25}, "neighbours": {"Na": "6 F (2 at 2.25, 2 at 2.30 and 2 at 2.33 Å) [NaF₆ octahedron, angles 72 to 109°]", "Li": "6 F (2 at 1.92 and 4 at 2.17 Å, the nearest two 180° apart) [LiF₆ octahedron, uneven bonds, angles 73 to 107°]", "Co": "6 F (4 at 1.91 and 2 at 1.96 Å) [CoF₆ octahedron, angles 85 to 95°]", "F1": "1 Li at 1.92 Å and 4 Na at 2.25 Å", "F2": "1 Co at 1.96 Å and 4 Na at 2.33 Å", "F3": "1 Co at 1.91 Å, 1 Li at 2.17 Å and 2 Na at 2.30 Å"}, "shortest_distances_of_other_pairs_Å": {"Na–Na": 3.03, "Li–Co": 3.16, "Na–Li": 3.17, "Na–Co": 3.23}, "lowest_mixture_of_other_formulas": [{"formula": "Na3CoF6", "space_group": "P2_1/c", "share_of_atoms": 0.714, "formation_energy_eV_per_atom": -2.708, "structure_is_from": "the Materials Project"}, {"formula": "LiF", "space_group": "Fm-3m", "share_of_atoms": 0.143, "formation_energy_eV_per_atom": -3.182, "structure_is_from": "the Materials Project"}, {"formula": "NaF", "space_group": "Fm-3m", "share_of_atoms": 0.143, "formation_energy_eV_per_atom": -2.962, "structure_is_from": "the Materials Project"}], "energy_above_that_mixture_meV_per_atom": 36}, "structure": {"cell": {"a": 6.508, "b": 9.038, "c": 6.315}, "sites": [["Na", "8m", 0.25, 0.25, 0.2398], ["Li", "2a", 0, 0, 0], ["Co", "2d", 0, 0, 0.5], ["F", "4i", 0, 0.2122, 0], ["F", "4j", 0, 0.217, 0.5], ["F", "8o", 0.1976, 0, 0.2772]], "relaxed_in": "r²SCAN+U (U = 2.3 eV on Co)", "before_relaxation": {"source": "a calculated one, made by putting other elements into a structure from the Materials Project or the Crystallography Open Database and relaxing it with the learned potential PET-OMat", "space_group": "Cmmm", "cell": {"a": 6.462, "b": 9.147, "c": 6.503}, "sites": [["Na", "8m", 0.25, 0.25, 0.2419], ["Li", "2a", 0, 0, 0], ["Co", "2d", 0, 0, 0.5], ["F", "4i", 0, 0.2098, 0], ["F", "4j", 0, 0.2073, 0.5], ["F", "8o", 0.2005, 0, 0.2899]]}}, "notes_on_the_results": {"notes": ["The lowest orders that were compared lie within 1 meV per magnetic atom of each other, so in this method the crystal would order only below about 10 K, if at all, unless other pairs of spins couple more strongly.", "Through its 6 F, Na shares edges with 4 Na, 2 Li and 2 Co, and corners with 6 Na (Na–F–Na 159 to 165°). Through its 6 F, Li shares edges with 8 Na and 2 Co. Through its 6 F, Co shares edges with 8 Na and 2 Li.", "The magnetic order is undecided, since the lowest states are too close to rank with confidence.", "Occupations of the d shells' natural orbitals, out of 1 for each spin, with U = 2.3 eV on Co: Co, majority 1.00 × 3, 0.99 × 2 and minority 1.00, 0.29, 0.24, 0.10 × 2.", "The electrons with a U may settle in several states, and this is the lowest that a search found in this cell."]}, "run_times": {"relaxation_and_ground_state": ["The learned potential PET-OMat, first guess at the structure, which DFT may not use (14 atoms): 10 s on 4 vCPUs (AMD EPYC).", "r²SCAN+U single point, 12 runs: from 8 s (14 atoms, 48 k-points, light settings) to 29 s (14 atoms, 144 k-points, spin-polarised, light settings) on 4 vCPUs (Intel Xeon), summing to 3.9 min.", "r²SCAN+U single point, 11 runs (spin-polarised): from 8 s (14 atoms, 192 k-points, light settings) to 23 s (28 atoms, 96 k-points, light settings) on 16 vCPUs, summing to 2.7 min.", "r²SCAN+U search for the lowest filling of the orbitals, 3 runs (spin-polarised, light settings): from 26 s (28 atoms, 16 k-points) to 4.5 min (14 atoms, 3×3×3 k-mesh) on 4 vCPUs (Intel Xeon), summing to 5.6 min.", "r²SCAN+U relaxation (14 atoms, 48 k-points, 6 steps): 15 s on 4 vCPUs (Intel Xeon).", "r²SCAN+U relaxation, 2 runs (spin-polarised): 20 s (28 atoms, 24 k-points, 7 steps) and 20 s (14 atoms, 48 k-points, 6 steps) on 16 vCPUs (Intel Xeon).", "r²SCAN+U single point with band energies, 2 runs (28 atoms, 96 k-points, spin-polarised): 18 s (bands at 47 k-points) and 19 s (bands at 14 k-points) on 16 vCPUs.", "Together these used 1.7 vCPU-hours."]}}